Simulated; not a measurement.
{"material": "amorphous SiO₂/largely crystalline HfO₂ with an oxide layer of 75% Nb and 25% Mo", "family": "dipole layers between amorphous silica and largely crystalline hafnia", "design": {"dopant": "Mo", "codopant": "Nb", "share": 75}, "added_cations_1e14_per_cm2": {"Mo": 1.81, "Nb": 5.44}, "method": "Learned potentials made this structure. NEP89 quenched the two films, and PET-MAD relaxed them, and then, with every mass set to 25 u, melted the middle of the stack at 5000 K, held it at 3200 K for 4.5 ps, cooled it to 1400 K in 9 ps and then to 100 K, and relaxed it. r²SCAN at 500 eV (PAW, Γ point, dipole correction) then relaxed it for up to 12 steps, towards 0.12 eV/Å. Atoms tagged 0 stayed where the potentials put them, and those tagged 2 moved as one body. The undoped stacks' and crystalline oxides' values were calculated beforehand in the DFT code, with the same PAW files. A threshold shift is the vacuum step of a blank, which is the same stack with a layer of HfO₂, less this stack's.", "check_against_measurements": "This method missed its check: for six elements, differences between mean shifts were 0.32 V off, where 0.25 was allowed and predicting no change gives 0.44. That supports a large change's direction, and not its size. The other quantities are unchecked. No measured shift was compared for Mo. No measured shift was compared for Nb.", "limits": "There is no silicon channel, gate metal or fixed charge, and the layer was put at the interface by hand. The potentials have no explicit long-range electrostatics. PET-MAD's energies favour large dipoles more than r²SCAN's do, so it probably exaggerates differences between layers. The slab's free faces can set its gap. The melt's height is fixed by an assumed volume for each oxide, which the added thickness mostly repeats.", "note": "This is one small glass. Its step scatters from glass to glass by 0.6 to 1.2 V, depending on the layer, so only the mean of many is a prediction. A state's shares are as the DFT code divides it among the atoms, and another division would give other shares.", "zero_of_the_shifts": "The blank only adds HfO₂ to HfO₂, which should shift nothing, yet its vacuum step lies 0.26 ± 0.05 V from that of the stack with no layer, for an unknown cause. So the zero of these shifts is unsure by about that much, and those from the blank were mostly more negative than the measured ones. This layer's mean shift is negative from the blank and positive from the stack with no layer, so the calculation doesn't show which way it moves a threshold.", "threshold_shift_of_all_cells_V": {"mean": -0.178, "standard_error": 0.065, "cells": 124, "mean_from_the_stack_with_no_layer": 0.084}, "r2SCAN": {"vacuum_step_hafnia_less_silica_eV": -2.056, "slab_gap_eV": 1.49, "highest_filled_state_shares": {"O": 0.95, "Si": 0.05, "Hf": 0.0, "Nb": 0.0, "Mo": 0.0}, "lowest_empty_state_shares": {"O": 0.4, "Si": 0.02, "Hf": 0.0, "Nb": 0.1, "Mo": 0.48}, "threshold_shift_V": 0.628, "largest_force_left_eV_per_angstrom": 0.088, "dopants": {"Mo": {"effective_coordination_number": 4.1, "oxygen_bond_angstrom": 1.789, "share_of_its_oxygens_on_Si": 0.33, "share_of_its_oxygens_on_Hf": 0.0}, "Nb": {"effective_coordination_number": 4.77, "oxygen_bond_angstrom": 1.924, "share_of_its_oxygens_on_Si": 0.15, "share_of_its_oxygens_on_Hf": 0.58}}, "Si_O_Si_bridges": 45, "oxygens_on_one_Si": 7, "O_O_bonds": 0}, "structure_from_the_learned_potentials": {"cell_angstrom": [10.5, 10.5, 30.0], "elements": "O Si Si Si O O O Si O O O Si Si O Si O Si Si Si O Si O O Si O O O Si Si O O O O O Si O O Si O O Si O O O O Si O O Si O O O O Si O Si O O O Si Si O O Si O O O O O O O O O O O O O O O Hf O O O Hf O O O Hf O O Hf O Hf O O O O Hf O O O Hf O O Hf O O Hf Hf Hf O O O Hf O Hf O O O O O Hf Hf Hf Hf O O O Hf Hf O O Hf O O O Hf Hf Hf O Hf O O O O O Nb O Mo O O O O O O O Mo O O O O Nb Nb Nb O Nb O O O O Nb O O", "tags": "00111100000110111001000110100110001110100111110011010100111110001101111012212111111212121221211121122221122121122121221212122111122212221121222111111111111111111111111111111", "positions_angstrom": [[3.377, 3.662, 5.865], [4.443, 4.417, 6.849], [6.831, 6.168, 9.026], [4.216, 0.921, 12.43], [7.923, 6.466, 12.544], [2.754, 5.91, 11.106], [4.053, 10.207, 8.314], [3.452, 9.07, 7.311], [10.32, 10.194, 5.678], [0.429, 7.787, 6.962], [9.6, 4.135, 7.176], [4.341, 8.457, 12.559], [5.044, 0.509, 9.436], [0.727, 4.237, 5.221], [6.513, 2.604, 13.981], [4.535, 9.968, 13.088], [1.959, 7.327, 11.142], [1.226, 7.245, 8.31], [0.24, 4.218, 8.295], [4.306, 5.074, 13.178], [5.361, 7.169, 6.793], [0.87, 9.965, 8.133], [9.397, 2.346, 5.188], [7.311, 7.686, 11.57], [0.324, 1.392, 10.088], [4.699, 8.564, 6.407], [8.391, 1.425, 10.897], [9.644, 3.925, 5.59], [10.428, 0.563, 8.809], [3.081, 8.434, 11.494], [9.096, 10.13, 9.193], [4.219, 6.012, 6.726], [7.773, 5.666, 7.821], [6.551, 6.678, 5.801], [1.482, 2.494, 13.03], [5.498, 2.079, 9.187], [10.186, 3.692, 9.696], [0.819, 9.331, 6.633], [5.337, 1.951, 13.048], [2.749, 7.837, 8.148], [1.814, 3.294, 6.068], [7.609, 6.981, 10.148], [2.7, 1.396, 12.809], [9.877, 7.559, 14.896], [6.989, 4.084, 13.46], [3.368, 4.634, 11.913], [6.019, 4.172, 6.456], [0.948, 5.666, 8.406], [8.002, 10.423, 10.344], [6.48, 10.289, 9.699], [9.992, 1.498, 7.555], [0.82, 7.224, 12.402], [1.41, 1.772, 5.657], [5.064, 3.595, 9.583], [2.364, 9.515, 6.182], [7.235, 5.285, 6.311], [5.72, 7.864, 11.92], [2.082, 3.949, 12.611], [1.003, 7.665, 9.9], [9.717, 2.541, 10.867], [8.192, 4.813, 12.661], [4.112, 3.984, 8.374], [5.928, 7.349, 8.321], [10.37, 1.303, 5.974], [6.146, 4.824, 9.686], [0.082, 2.381, 12.283], [1.483, 3.366, 7.666], [8.002, 9.172, 11.481], [4.231, 0.639, 10.836], [8.692, 3.872, 11.507], [4.185, 3.637, 10.953], [8.346, 4.826, 5.195], [8.535, 9.283, 20.845], [3.384, 5.338, 22.995], [10.383, 0.086, 22.992], [8.598, 1.445, 21.201], [6.883, 7.865, 22.804], [4.887, 4.078, 20.566], [1.191, 0.352, 17.294], [3.274, 8.028, 20.645], [5.09, 6.819, 21.146], [1.631, 1.417, 21.124], [3.331, 6.568, 19.145], [10.384, 3.864, 24.38], [2.582, 9.636, 15.247], [8.632, 2.57, 24.752], [8.807, 3.978, 20.928], [1.634, 1.2, 23.274], [9.02, 9.535, 16.689], [5.133, 7.822, 24.76], [3.384, 3.862, 24.377], [10.325, 0.143, 14.688], [5.136, 1.199, 23.274], [0.038, 4.266, 19.077], [3.294, 1.191, 19.205], [6.752, 10.047, 19.143], [3.382, 2.611, 22.791], [8.595, 0.372, 19.521], [5.215, 1.608, 21.123], [1.638, 5.01, 24.811], [3.384, 0.084, 22.988], [8.634, 6.456, 23.292], [1.633, 2.57, 24.745], [6.445, 7.258, 19.004], [1.677, 5.37, 19.56], [8.634, 10.266, 24.808], [10.385, 5.34, 22.999], [6.687, 8.302, 20.623], [10.383, 9.119, 24.387], [1.499, 0.185, 19.413], [1.652, 6.661, 21.185], [5.134, 2.568, 24.746], [10.376, 2.615, 22.793], [8.858, 5.425, 19.2], [5.134, 5.009, 24.81], [10.257, 8.079, 20.748], [10.375, 7.866, 22.805], [8.631, 7.823, 24.766], [8.28, 4.193, 17.475], [6.882, 2.613, 22.792], [8.113, 1.392, 16.614], [8.633, 1.203, 23.277], [6.881, 3.102, 20.774], [5.136, 6.451, 23.288], [6.885, 3.862, 24.38], [10.347, 1.433, 19.268], [4.861, 9.335, 20.517], [1.765, 3.953, 20.949], [3.15, 8.518, 16.811], [3.384, 9.118, 24.384], [6.886, 5.338, 22.996], [1.635, 10.265, 24.805], [10.44, 2.881, 20.695], [5.133, 10.265, 24.806], [1.631, 7.823, 24.758], [8.636, 5.011, 24.812], [5.263, 5.678, 19.254], [3.468, 2.652, 20.689], [6.884, 9.117, 24.386], [7.707, 9.481, 14.443], [1.634, 6.452, 23.288], [6.885, 0.085, 22.992], [3.382, 7.863, 22.803], [8.661, 6.729, 20.974], [3.247, 1.653, 16.22], [0.154, 6.81, 19.195], [4.899, 10.484, 18.764], [1.55, 9.214, 20.845], [0.125, 6.437, 13.883], [1.26, 7.789, 16.909], [4.854, 9.65, 17.156], [7.49, 2.149, 19.094], [1.606, 5.95, 14.76], [8.796, 6.787, 17.561], [5.332, 1.764, 17.916], [1.219, 2.366, 14.626], [8.595, 0.239, 15.113], [6.06, 2.822, 15.535], [3.539, 4.248, 15.741], [7.005, 4.831, 19.697], [9.556, 5.005, 13.71], [1.689, 0.732, 15.596], [3.554, 5.867, 14.763], [7.102, 2.861, 17.27], [3.843, 7.53, 13.788], [3.982, 3.099, 17.195], [2.94, 3.8, 18.597], [7.833, 1.618, 14.055], [4.09, 6.831, 16.285], [3.014, 9.215, 18.768], [9.986, 8.145, 17.419], [5.486, 4.294, 17.642], [10.192, 9.354, 19.017]]}, "structure_after_r2SCAN": {"cell_angstrom": [10.5, 10.5, 30.0], "elements": "O Si Si Si O O O Si O O O Si Si O Si O Si Si Si O Si O O Si O O O Si Si O O O O O Si O O Si O O Si O O O O Si O O Si O O O O Si O Si O O O Si Si O O Si O O O O O O O O O O O O O O O Hf O O O Hf O O O Hf O O Hf O Hf O O O O Hf O O O Hf O O Hf O O Hf Hf Hf O O O Hf O Hf O O O O O Hf Hf Hf Hf O O O Hf Hf O O Hf O O O Hf Hf Hf O Hf O O O O O Nb O Mo O O O O O O O Mo O O O O Nb Nb Nb O Nb O O O O Nb O O", "tags": "00111100000110111001000110100110001110100111110011010100111110001101111012212111111212121221211121122221122121122121221212122111122212221121222111111111111111111111111111111", "positions_angstrom": [[3.377, 3.662, 5.865], [4.443, 4.417, 6.849], [6.834, 6.173, 9.02], [4.189, 0.943, 12.402], [7.916, 6.466, 12.539], [2.721, 5.916, 11.056], [4.053, 10.207, 8.314], [3.452, 9.07, 7.311], [10.32, 10.194, 5.678], [0.429, 7.787, 6.962], [9.6, 4.135, 7.176], [4.344, 8.476, 12.545], [5.037, 0.522, 9.424], [0.727, 4.237, 5.221], [6.465, 2.615, 13.966], [4.556, 9.997, 13.04], [1.947, 7.34, 11.124], [1.226, 7.245, 8.31], [0.24, 4.218, 8.295], [4.297, 5.167, 13.116], [5.361, 7.169, 6.793], [0.87, 9.965, 8.133], [9.397, 2.346, 5.188], [7.305, 7.69, 11.561], [0.323, 1.393, 10.087], [4.699, 8.564, 6.407], [8.385, 1.427, 10.886], [9.644, 3.925, 5.59], [10.428, 0.563, 8.809], [3.078, 8.432, 11.493], [9.095, 10.132, 9.196], [4.219, 6.012, 6.726], [7.773, 5.666, 7.821], [6.551, 6.678, 5.801], [1.471, 2.517, 13.002], [5.508, 2.088, 9.185], [10.176, 3.699, 9.695], [0.819, 9.331, 6.633], [5.281, 2.003, 13.023], [2.749, 7.837, 8.148], [1.814, 3.294, 6.068], [7.612, 6.98, 10.147], [2.665, 1.386, 12.807], [9.883, 7.553, 14.894], [6.988, 4.088, 13.474], [3.364, 4.666, 11.877], [6.019, 4.172, 6.456], [0.948, 5.666, 8.406], [7.995, 10.424, 10.339], [6.465, 10.297, 9.715], [9.992, 1.498, 7.555], [0.814, 7.229, 12.389], [1.41, 1.772, 5.657], [5.074, 3.604, 9.574], [2.364, 9.515, 6.182], [7.235, 5.285, 6.311], [5.715, 7.861, 11.915], [2.1, 3.959, 12.593], [0.986, 7.688, 9.891], [9.704, 2.543, 10.846], [8.183, 4.815, 12.653], [4.112, 3.984, 8.374], [5.928, 7.349, 8.321], [10.37, 1.303, 5.974], [6.15, 4.832, 9.682], [0.073, 2.411, 12.26], [1.483, 3.366, 7.666], [7.995, 9.173, 11.472], [4.197, 0.678, 10.809], [8.657, 3.868, 11.498], [4.19, 3.66, 10.94], [8.346, 4.826, 5.195], [8.453, 9.314, 20.805], [3.298, 5.377, 22.955], [10.297, 0.126, 22.952], [8.535, 1.468, 21.159], [6.796, 7.904, 22.764], [4.78, 4.103, 20.492], [1.134, 0.318, 17.239], [3.189, 8.043, 20.611], [5.011, 6.852, 21.1], [1.54, 1.446, 21.077], [3.247, 6.59, 19.119], [10.298, 3.903, 24.34], [2.532, 9.682, 15.177], [8.546, 2.609, 24.712], [8.72, 3.999, 20.878], [1.547, 1.24, 23.234], [8.93, 9.533, 16.649], [5.046, 7.862, 24.72], [3.298, 3.901, 24.337], [10.259, 0.189, 14.664], [5.049, 1.238, 23.234], [-0.044, 4.284, 19.049], [3.2, 1.218, 19.171], [6.652, 10.079, 19.141], [3.296, 2.65, 22.751], [8.499, 0.394, 19.479], [5.126, 1.638, 21.083], [1.551, 5.049, 24.771], [3.297, 0.123, 22.949], [8.547, 6.495, 23.252], [1.546, 2.609, 24.705], [6.353, 7.305, 18.948], [1.59, 5.393, 19.513], [8.548, 10.306, 24.768], [10.298, 5.379, 22.959], [6.599, 8.332, 20.578], [10.296, 9.158, 24.347], [1.408, 0.199, 19.367], [1.56, 6.688, 21.142], [5.047, 2.608, 24.706], [10.29, 2.654, 22.753], [8.773, 5.434, 19.156], [5.048, 5.048, 24.77], [10.165, 8.101, 20.704], [10.288, 7.906, 22.766], [8.544, 7.863, 24.726], [8.206, 4.172, 17.468], [6.796, 2.652, 22.752], [8.007, 1.351, 16.609], [8.547, 1.242, 23.237], [6.783, 3.149, 20.738], [5.049, 6.49, 23.248], [6.799, 3.901, 24.34], [10.263, 1.449, 19.217], [4.762, 9.368, 20.494], [1.69, 3.981, 20.902], [3.088, 8.576, 16.75], [3.297, 9.157, 24.344], [6.799, 5.377, 22.956], [1.548, 10.304, 24.765], [10.352, 2.897, 20.649], [5.046, 10.304, 24.766], [1.544, 7.862, 24.718], [8.549, 5.05, 24.772], [5.183, 5.71, 19.182], [3.382, 2.679, 20.658], [6.797, 9.156, 24.346], [7.68, 9.447, 14.375], [1.547, 6.492, 23.248], [6.798, 0.124, 22.952], [3.295, 7.902, 22.763], [8.576, 6.761, 20.933], [3.138, 1.694, 16.217], [0.065, 6.836, 19.143], [4.793, 10.5, 18.741], [1.464, 9.237, 20.793], [0.13, 6.436, 13.867], [1.213, 7.815, 16.884], [4.789, 9.704, 17.113], [7.393, 2.174, 19.082], [1.607, 5.944, 14.746], [8.733, 6.791, 17.502], [5.246, 1.799, 17.89], [1.182, 2.414, 14.597], [8.523, 0.207, 15.095], [5.99, 2.825, 15.511], [3.595, 4.273, 15.652], [6.916, 4.893, 19.698], [9.564, 5.004, 13.677], [1.604, 0.755, 15.537], [3.566, 5.913, 14.737], [7.024, 2.842, 17.239], [3.848, 7.599, 13.818], [3.914, 3.129, 17.149], [2.831, 3.855, 18.498], [7.746, 1.59, 14.053], [4.022, 6.867, 16.298], [2.959, 9.244, 18.731], [9.927, 8.143, 17.37], [5.427, 4.319, 17.615], [10.101, 9.368, 18.967]]}, "run_times": ["melt and quench of 2 cells with the learned potential PET-MAD, 64 runs (173 atoms): 2,499 to 8,274 s each on 4 vCPUs (AMD EPYC, Intel Xeon).", "r²SCAN relaxation, 127 runs (173 atoms): 129 to 1,338 s each on 16 vCPUs (AMD EPYC, Intel Xeon).", "HSE06 single point, 4 runs (173 atoms): 445 to 1,099 s each on 16 vCPUs (AMD EPYC, Intel Xeon)."]}